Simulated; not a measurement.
{"formula": "AgInS2", "space_group": "I-42d", "property": "relaxed structure and ground state", "method": {"name": "revPBE", "program": "dft", "in_general": "The crystal is relaxed with density functional theory in a plane-wave PAW code, using revPBE, a GGA functional, with spin. DFT starts from a learned potential's guess (PET-MAD or PET-OMat) where that lies near the starting structure, and from the starting structure too where the guess goes far. A few collinear magnetic orders are tried wherever a moment survives, and the relaxation keeps the starting symmetry unless such an order lowers it. All this is at 0 K, for perfectly ordered crystals, without zero-point energy, spin–orbit coupling, a Hubbard U or long-range dispersion forces."}, "values": {"volume_Å3_per_atom": 26.07, "density_g_per_cm3": 4.57, "formation_energy_eV_per_atom": -0.416, "band_gap_eV": 0.42, "least_direct_gap_eV": 0.42, "magnetic_order": "none"}, "structure": {"cell": {"a": 5.998, "c": 11.594}, "sites": [["Ag", "4a", 0, 0, 0], ["In", "4b", 0, 0, 0.5], ["S", "8d", 0.2624, 0.25, 0.125]], "relaxed_in": "revPBE", "starting_structure": "a measured one from the Crystallography Open Database", "before_relaxation": {"space_group": "I-42d", "cell": {"a": 5.876, "c": 11.198}, "sites": [["Ag", "4a", 0, 0, 0], ["In", "4b", 0, 0, 0.5], ["S", "8d", 0.2639, 0.25, 0.125]]}}, "measured": ["Measured at an unlisted temperature: a = 5.876 Å and c = 11.198 Å (Vaipolin et al., Crystal Research and Technology, 1988; COD 1509402). The relaxed volume is 7.9% larger. In the measured cell, the relaxed fractional coordinates put every atom within 0.01 Å of its measured place."], "notes_on_the_results": {"notes": ["Relaxed AgInS₂: space group I-42d, 8 atoms in the primitive cell, 26.07 Å³ per atom, 4.57 g/cm³", "Neighbours: Ag has 4 S at 2.61 Å [AgS₄ tetrahedron]. In has 4 S at 2.53 Å [InS₄ tetrahedron]. S has 2 In at 2.53 Å and 2 Ag at 2.61 Å.", "Formation energy: −0.416 eV per atom, from fcc Ag (space group Fm-3m), tetragonal In (space group I4/mmm) and orthorhombic S₈ (space group Fddd).", "Magnetism: no moments survive from a start with parallel spins.", "Band gap (revPBE): 0.42 eV, direct, at Γ."]}, "run_times": {"this_calculation": ["revPBE single point, 3 runs (8 atoms): from 12 s (256 k-points) to 16 s (200 k-points) on 4 vCPUs (Intel Xeon), summing to 44 s.", "revPBE relaxation (8 atoms, 5×5×5 k-mesh, 5 steps): 25 s on 4 vCPUs (Intel Xeon).", "revPBE single point with band energies, 2 runs (8 atoms, 147 k-points): 10 s (bands at 3 k-points) and 35 s (bands at 70 k-points) on 4 vCPUs (Intel Xeon).", "Together these used 7.6 vCPU-minutes."]}}